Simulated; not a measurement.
{"material": "amorphous SiO₂/largely crystalline HfO₂ with an oxide layer of 50% Ga and 50% V", "family": "dipole layers between amorphous silica and largely crystalline hafnia", "design": {"dopant": "V", "codopant": "Ga", "share": 50}, "added_cations_1e14_per_cm2": {"Ga": 3.63, "V": 3.63}, "method": "Learned potentials made this structure. NEP89 quenched the two films, and PET-MAD relaxed them, and then, with every mass set to 25 u, melted the middle of the stack at 5000 K, held it at 3200 K for 4.5 ps, cooled it to 1400 K in 9 ps and then to 100 K, and relaxed it. r²SCAN at 500 eV (PAW, Γ point, dipole correction) then relaxed it for up to 12 steps, towards 0.12 eV/Å. Atoms tagged 0 stayed where the potentials put them, and those tagged 2 moved as one body. The undoped stacks' and crystalline oxides' values were calculated beforehand in the DFT code, with the same PAW files. A threshold shift is the vacuum step of a blank, which is the same stack with a layer of HfO₂, less this stack's.", "check_against_measurements": "This method missed its check: for six elements, differences between mean shifts were 0.32 V off, where 0.25 was allowed and predicting no change gives 0.44. That supports a large change's direction, and not its size. The other quantities are unchecked. No measured shift was compared for Ga. No measured shift was compared for V.", "limits": "There is no silicon channel, gate metal or fixed charge, and the layer was put at the interface by hand. The potentials have no explicit long-range electrostatics. PET-MAD's energies favour large dipoles more than r²SCAN's do, so it probably exaggerates differences between layers. The slab's free faces can set its gap. The melt's height is fixed by an assumed volume for each oxide, which the added thickness mostly repeats.", "note": "This is one small glass. Its step scatters from glass to glass by 0.6 to 1.2 V, depending on the layer, so only the mean of many is a prediction. A state's shares are as the DFT code divides it among the atoms, and another division would give other shares.", "zero_of_the_shifts": "The blank only adds HfO₂ to HfO₂, which should shift nothing, yet its vacuum step lies 0.26 ± 0.05 V from that of the stack with no layer, for an unknown cause. So the zero of these shifts is unsure by about that much, and those from the blank were mostly more negative than the measured ones. This layer's mean shift is negative from the blank and positive from the stack with no layer, so the calculation doesn't show which way it moves a threshold.", "threshold_shift_of_all_cells_V": {"mean": -0.063, "standard_error": 0.073, "cells": 124, "mean_from_the_stack_with_no_layer": 0.216}, "r2SCAN": {"vacuum_step_hafnia_less_silica_eV": -0.897, "slab_gap_eV": 2.015, "highest_filled_state_shares": {"Si": 0.0, "O": 0.95, "Hf": 0.04, "Ga": 0.0, "V": 0.0}, "lowest_empty_state_shares": {"Si": 0.02, "O": 0.27, "Hf": 0.0, "Ga": 0.01, "V": 0.7}, "threshold_shift_V": -0.796, "largest_force_left_eV_per_angstrom": 0.505, "dopants": {"Ga": {"effective_coordination_number": 4.49, "oxygen_bond_angstrom": 1.901, "share_of_its_oxygens_on_Si": 0.24, "share_of_its_oxygens_on_Hf": 0.82}, "V": {"effective_coordination_number": 3.81, "oxygen_bond_angstrom": 1.718, "share_of_its_oxygens_on_Si": 0.19, "share_of_its_oxygens_on_Hf": 0.69}}, "Si_O_Si_bridges": 41, "oxygens_on_one_Si": 14, "O_O_bonds": 0}, "structure_from_the_learned_potentials": {"cell_angstrom": [10.5, 10.5, 29.0], "elements": "Si O O O O O Si O O O O O Si Si O Si O O O Si O O O Si O Si Si Si O O Si Si O Si Si Si O O O Si Si O Si O O Si O O O O O Si O Si O O O O Si O Si O Si O O O O O O O O O O O O O O O Hf Hf O O O O O Hf Hf Hf Hf O O O O O O O Hf O Hf Hf O Hf O Hf Hf O O O O O Hf O O O O O O Hf O O O Hf O O Hf Hf O Hf O O Hf O Hf Hf O Hf O O O O O O Hf Hf O O O O O Ga Ga O V Ga V O O O V O O O Ga O O O V O", "tags": "110111110011111110000100100001110110001000001000001010101010001011100111111222121221212111212211212222212221112112122112121111122212212211122211111111111111111111111111", "positions_angstrom": [[0.626, 3.708, 13.502], [9.43, 7.236, 14.013], [5.498, 1.942, 7.617], [4.111, 8.199, 14.826], [3.454, 1.841, 16.935], [3.644, 8.059, 9.682], [2.58, 6.907, 9.245], [8.949, 10.303, 14.894], [8.62, 5.064, 6.518], [3.021, 6.167, 7.824], [3.151, 1.004, 12.126], [5.862, 3.988, 13.309], [5.087, 8.461, 10.299], [5.366, 3.692, 11.814], [5.762, 7.11, 10.915], [6.142, 2.957, 14.532], [3.326, 6.378, 13.066], [2.45, 4.68, 5.614], [6.457, 4.384, 7.846], [3.416, 8.642, 6.078], [3.221, 0.674, 7.257], [7.848, 5.969, 9.242], [1.993, 8.897, 6.874], [6.089, 3.212, 6.795], [3.798, 4.119, 11.712], [8.752, 9.887, 7.14], [2.376, 6.126, 6.309], [6.188, 8.374, 7.629], [5.011, 3.895, 5.792], [3.827, 1.365, 9.672], [2.745, 5.33, 11.98], [4.393, 0.914, 11.124], [9.232, 0.253, 5.84], [7.02, 6.04, 10.667], [8.025, 7.315, 13.245], [0.744, 7.982, 7.401], [3.233, 3.182, 7.61], [9.786, 8.64, 7.312], [1.125, 7.582, 8.934], [7.53, 5.58, 7.633], [8.826, 3.444, 6.419], [0.48, 1.343, 7.457], [0.002, 1.269, 5.898], [3.533, 9.895, 5.048], [2.434, 5.932, 10.512], [3.462, 3.5, 6.011], [7.404, 2.807, 5.947], [4.726, 8.61, 7.012], [8.807, 0.345, 8.459], [3.287, 2.171, 5.104], [2.208, 4.34, 16.795], [3.953, 1.818, 8.159], [1.739, 2.563, 13.789], [2.821, 0.724, 5.651], [1.313, 4.816, 12.573], [9.991, 2.781, 5.491], [6.322, 4.575, 10.851], [9.069, 2.975, 7.961], [3.351, 6.752, 14.681], [6.768, 6.92, 7.211], [9.789, 1.638, 8.518], [0.836, 6.633, 6.471], [2.052, 1.047, 13.284], [7.237, 9.408, 6.965], [4.934, 9.863, 11.143], [5.472, 2.076, 11.506], [9.915, 2.971, 12.65], [3.229, 7.18, 5.397], [1.272, 0.677, 5.137], [8.062, 6.477, 11.844], [7.326, 2.009, 14.139], [6.163, 8.815, 9.156], [8.423, 6.952, 18.648], [3.382, 1.239, 19.994], [0.83, 5.339, 20.051], [10.078, 5.311, 23.903], [2.021, 5.317, 23.942], [7.589, 3.569, 22.134], [5.531, 3.441, 19.834], [0.873, 0.062, 23.523], [0.45, 0.194, 18.579], [10.115, 3.561, 21.945], [2.022, 8.811, 23.942], [6.02, 8.98, 19.121], [4.823, 5.323, 23.884], [9.82, 0.103, 16.547], [3.453, 8.816, 22.408], [2.266, 5.116, 18.655], [10.357, 6.774, 15.757], [2.916, 9.951, 17.334], [4.824, 1.822, 23.886], [4.69, 2.261, 14.912], [10.115, 7.063, 21.946], [4.864, 7.068, 21.925], [8.314, 10.123, 17.807], [4.328, 3.931, 18.323], [8.706, 5.319, 22.43], [6.62, 8.238, 16.299], [8.706, 1.819, 22.43], [0.873, 7.064, 23.524], [7.591, 7.071, 22.134], [6.114, 0.071, 23.517], [4.823, 8.82, 23.882], [2.198, 1.288, 18.398], [0.875, 3.563, 23.525], [2.335, 0.063, 22.124], [4.863, 3.566, 21.929], [8.553, 5.895, 16.203], [1.096, 8.36, 19.632], [3.635, 5.417, 20.279], [6.116, 3.57, 23.517], [0.018, 4.249, 14.919], [9.042, 8.864, 20.344], [7.263, 5.321, 23.947], [1.51, 3.032, 19.191], [2.338, 3.566, 22.127], [10.078, 8.819, 23.902], [10.114, 7.045, 19.786], [0.15, 8.7, 16.512], [2.025, 1.812, 23.942], [7.226, 3.937, 18.726], [6.116, 7.071, 23.514], [5.731, 0.138, 17.095], [8.872, 2.169, 16.251], [4.723, 7.09, 19.697], [6.644, 5.966, 16.068], [10.225, 1.788, 10.074], [3.454, 1.816, 22.41], [7.266, 1.822, 23.952], [7.587, 0.072, 22.136], [4.007, 3.738, 16.368], [7.263, 8.822, 23.948], [3.454, 5.318, 22.41], [4.086, 0.318, 15.724], [2.335, 7.066, 22.123], [8.705, 8.822, 22.428], [3.862, 8.85, 20.288], [7.352, 8.827, 13.131], [6.011, 6.282, 18.013], [4.862, 0.069, 21.929], [10.083, 1.813, 23.898], [10.114, 0.059, 21.943], [1.789, 8.34, 17.854], [10.178, 3.575, 19.846], [5.714, 10.32, 14.44], [9.224, 1.789, 20.257], [0.645, 0.553, 12.548], [4.313, 5.659, 15.46], [5.932, 1.569, 19.812], [4.872, 0.018, 20.022], [5.892, 8.491, 14.44], [6.258, 3.953, 15.858], [10.195, 3.106, 16.392], [7.535, 0.218, 13.824], [9.876, 1.462, 11.785], [1.833, 6.837, 15.24], [2.494, 0.174, 14.529], [9.923, 3.932, 17.836], [7.394, 5.608, 19.099], [3.264, 6.956, 18.246], [0.767, 1.745, 16.58], [0.663, 6.506, 17.78], [9.793, 10.499, 20.005], [6.245, 5.616, 20.368], [8.873, 5.212, 20.321], [6.727, 6.724, 14.154], [6.736, 9.426, 17.602], [8.469, 0.691, 12.06]]}, "structure_after_r2SCAN": {"cell_angstrom": [10.5, 10.5, 29.0], "elements": "Si O O O O O Si O O O O O Si Si O Si O O O Si O O O Si O Si Si Si O O Si Si O Si Si Si O O O Si Si O Si O O Si O O O O O Si O Si O O O O Si O Si O Si O O O O O O O O O O O O O O O Hf Hf O O O O O Hf Hf Hf Hf O O O O O O O Hf O Hf Hf O Hf O Hf Hf O O O O O Hf O O O O O O Hf O O O Hf O O Hf Hf O Hf O O Hf O Hf Hf O Hf O O O O O O Hf Hf O O O O O Ga Ga O V Ga V O O O V O O O Ga O O O V O", "tags": "110111110011111110000100100001110110001000001000001010101010001011100111111222121221212111212211212222212221112112122112121111122212212211122211111111111111111111111111", "positions_angstrom": [[0.825, 3.418, 13.461], [9.68, 6.719, 13.975], [5.498, 1.942, 7.617], [4.39, 7.762, 14.855], [3.677, 1.164, 16.802], [3.737, 7.933, 9.731], [2.604, 6.862, 9.264], [9.178, 9.907, 14.87], [8.62, 5.064, 6.518], [3.021, 6.167, 7.824], [3.384, 1.036, 12.141], [5.977, 3.628, 13.23], [5.184, 8.349, 10.328], [5.546, 3.518, 11.692], [5.93, 7.025, 10.938], [6.256, 2.48, 14.356], [3.384, 6.066, 13.104], [2.45, 4.68, 5.614], [6.457, 4.384, 7.846], [3.416, 8.642, 6.078], [3.221, 0.674, 7.257], [7.934, 5.947, 9.196], [1.993, 8.897, 6.874], [6.089, 3.212, 6.795], [4.003, 4.003, 11.527], [8.752, 9.887, 7.14], [2.376, 6.126, 6.309], [6.188, 8.374, 7.629], [5.011, 3.895, 5.792], [3.844, 1.266, 9.641], [2.882, 5.114, 11.896], [4.524, 0.822, 11.047], [9.232, 0.253, 5.84], [7.163, 5.932, 10.64], [8.283, 6.903, 13.225], [0.744, 7.982, 7.401], [3.233, 3.182, 7.61], [9.786, 8.64, 7.312], [1.168, 7.581, 8.939], [7.53, 5.58, 7.633], [8.826, 3.444, 6.419], [0.48, 1.343, 7.457], [0.002, 1.269, 5.898], [3.533, 9.895, 5.048], [2.482, 5.847, 10.51], [3.462, 3.5, 6.011], [7.404, 2.807, 5.947], [4.726, 8.61, 7.012], [8.807, 0.345, 8.459], [3.287, 2.171, 5.104], [2.296, 3.559, 16.648], [3.953, 1.818, 8.159], [1.845, 2.224, 13.91], [2.821, 0.724, 5.651], [1.514, 4.401, 12.408], [9.991, 2.781, 5.491], [6.505, 4.46, 10.805], [9.069, 2.975, 7.961], [3.568, 6.336, 14.725], [6.768, 6.92, 7.211], [9.789, 1.638, 8.518], [0.836, 6.633, 6.471], [2.247, 0.786, 13.225], [7.237, 9.408, 6.965], [5.006, 9.758, 11.143], [5.677, 1.941, 11.268], [10.055, 2.677, 12.71], [3.229, 7.18, 5.397], [1.272, 0.677, 5.137], [8.292, 6.211, 11.759], [7.439, 1.565, 13.895], [6.208, 8.755, 9.163], [8.684, 6.15, 18.56], [3.622, 0.452, 19.884], [1.08, 4.565, 19.965], [10.337, 4.497, 23.787], [2.28, 4.503, 23.826], [7.848, 2.755, 22.018], [5.696, 2.738, 19.686], [1.132, -0.753, 23.407], [0.664, -0.458, 18.525], [10.375, 2.747, 21.83], [2.282, 7.996, 23.826], [6.315, 8.383, 19.052], [5.082, 4.509, 23.768], [10.121, -0.591, 16.515], [3.713, 8.002, 22.292], [2.479, 4.32, 18.567], [10.461, 6.052, 15.722], [3.073, 9.24, 17.132], [5.084, 1.008, 23.77], [4.826, 1.725, 14.705], [10.374, 6.249, 21.83], [5.123, 6.254, 21.81], [8.527, 9.622, 17.713], [4.501, 3.239, 18.139], [8.965, 4.505, 22.314], [6.866, 7.675, 16.262], [8.965, 1.005, 22.314], [1.133, 6.25, 23.409], [7.85, 6.257, 22.019], [6.373, -0.743, 23.402], [5.082, 8.006, 23.766], [2.445, 0.512, 18.28], [1.134, 2.748, 23.409], [2.594, -0.751, 22.008], [5.122, 2.752, 21.814], [8.665, 5.288, 16.102], [1.348, 7.605, 19.352], [3.912, 4.572, 20.158], [6.375, 2.756, 23.401], [0.379, 4.097, 14.863], [9.305, 8.074, 20.218], [7.522, 4.506, 23.831], [1.785, 2.276, 19.093], [2.597, 2.752, 22.012], [10.338, 8.005, 23.786], [10.404, 6.3, 19.64], [0.269, 8.024, 16.473], [2.284, 0.998, 23.826], [7.383, 3.2, 18.499], [6.375, 6.256, 23.398], [5.879, -0.463, 17.021], [9.372, 1.989, 15.696], [4.967, 6.292, 19.591], [6.751, 5.402, 16.001], [10.289, 1.769, 10.054], [3.714, 1.001, 22.294], [7.525, 1.008, 23.836], [7.847, -0.742, 22.02], [4.149, 3.071, 16.205], [7.522, 8.008, 23.832], [3.713, 4.504, 22.294], [4.266, -0.326, 15.566], [2.594, 6.252, 22.007], [8.965, 8.007, 22.313], [4.143, 8.044, 20.166], [7.656, 8.423, 13.14], [6.24, 5.638, 17.958], [5.121, -0.745, 21.813], [10.342, 0.998, 23.783], [10.373, -0.755, 21.827], [2.082, 7.501, 17.559], [10.438, 2.765, 19.743], [5.963, 9.826, 14.392], [9.447, 1.009, 20.162], [0.895, 0.355, 12.364], [4.492, 5.15, 15.396], [6.14, 0.88, 19.715], [5.146, -0.726, 19.922], [6.191, 8.013, 14.436], [6.368, 3.389, 15.736], [10.725, 2.608, 16.259], [7.774, -0.213, 13.797], [10.045, 1.237, 11.728], [2.147, 6.508, 15.484], [2.685, -0.267, 14.32], [10.178, 3.204, 17.754], [7.675, 4.805, 19.014], [3.5, 6.136, 18.147], [1.009, 1.021, 16.55], [0.835, 5.723, 17.664], [10.005, 9.724, 19.9], [6.499, 4.788, 20.268], [9.097, 4.365, 20.191], [6.969, 6.272, 14.085], [6.956, 8.893, 17.535], [8.724, 0.34, 11.977]]}, "run_times": ["melt and quench of 2 cells with the learned potential PET-MAD, 64 runs (168 atoms): 2,579 to 6,578 s each on 4 vCPUs (AMD EPYC, Intel Xeon).", "r²SCAN relaxation, 128 runs (168 atoms): 126 to 1,663 s each on 16 vCPUs (AMD EPYC, Intel Xeon).", "HSE06 single point, 4 runs (168 atoms): 616 to 1,709 s each on 16 vCPUs (AMD EPYC, Intel Xeon)."]}